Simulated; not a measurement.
{"formula": "Pb2Nb2O3(SeO3)4", "space_group": "C2/c", "property": "an insulator's band gap by Slater's half-occupation idea, a semilocal stand-in for GW", "method": {"name": "the DFT-1/2 method, starting from the crystal as relaxed in r²SCAN", "program": "VASP 6.6.1; Quantum ESPRESSO 7.5 for the free atoms' tabulated potentials", "run_in": "PBEsol-1/2", "in_general": "Ferreira, Marques and Teles's method (2008) adds to PBEsol the change in an atom's potential on losing half an electron, cut off to give the widest gap. It is self-consistent, without spin–orbit coupling. Against Tran and Blaha's measured gaps (2017), ours average 0.3 eV too wide for 32 semiconductors (at worst 1.0), and too narrow for five wide-gap oxides (0.5), seven wide-gap halides (1.0), and copper(I) oxide and halides (0.9). Quantum ESPRESSO's atomic code gives that change in the potential, and VASP the levels. Our own scripts trim the change, add it to the PAW data, choose the shells and radii, and find the band edges.", "caveats": ["Its base functional and its rule for d shells were kept here partly because the alternatives overshot measured gaps further, and this crystal may have been among those compared."]}, "caution": "Some of these results are doubtful; see the notes after them.", "values": {"band_gap_in_PBEsol-1/2_in_eV": 3.63, "excess_of_the_least_direct_gap_over_the_band_gap_in_PBEsol-1/2_in_eV": 0}, "structure": {"cell": {"a": 26.686, "b": 7.062, "c": 7.706, "beta": 94.37}, "sites": [["Pb", "8f", 0.2033, 0.1111, 0.3125], ["Nb", "8f", 0.071, 0.492, 0.2385], ["Se", "8f", 0.0797, 0.0754, 0.5147], ["Se", "8f", 0.1888, 0.3911, 0.9384], ["O", "4e", 0, 0.4974, 0.25], ["O", "8f", 0.0747, 0.2286, 0.6891], ["O", "8f", 0.0754, 0.2236, 0.3363], ["O", "8f", 0.0753, 0.4259, 0.0149], ["O", "8f", 0.1407, 0.0221, 0.5307], ["O", "8f", 0.1485, 0.4957, 0.2866], ["O", "8f", 0.217, 0.2343, 0.813], ["O", "8f", 0.2339, 0.4373, 0.4515]], "relaxed_in": "r²SCAN", "starting_structure": "a measured one from the Crystallography Open Database"}, "notes_on_the_results": {"notes": ["Band gap in PBEsol-1/2, by VASP, on the structure that r²SCAN gave: 3.63 eV, direct, at Γ.", "In plain PBEsol, the valence top's projection on the atoms' orbitals is 69% O p and 16% Pb s. Pb 6s held at least a quarter of the top at a later stage, once another shell had been corrected. Half an electron was taken from each of O 2p and Pb 6s.", "The radii were scanned on a coarser k-mesh, where plain PBEsol gives a gap of 2.73 eV. Each shell was scanned with the other kept shells corrected. With O 2p's potential cut off at 1.06, 1.24 and 1.45 Å, the gap is 3.51, 3.64 and 3.55 eV, against 2.79 without it, so 1.26 Å was taken, at the peak of a curve through those. With Pb 6s's potential cut off at 2.36 and 2.76 Å, the gap is 3.54 and 3.63 eV, against 3.19 without it, so 2.76 Å was taken, though that is the largest radius that was tried.", "With the correction, Se 4s holds 11% of the top on that mesh, short of the quarter from which a shell is corrected. Correcting it too would give 4.43 eV there, in place of 3.63. That threshold is only a convention, and a like crystal may fall on its other side.", "With the correction, the projection is 68% O p, 14% Se p and 11% Se s at the valence top, and 80% Nb d and 11% O p at the conduction bottom.", "Band gap in r²SCAN itself, by our DFT code in the ground state: 3.05 eV, indirect, from a point near k = (0.47, 0.42, −0.15) to a point near k = (0, 0.25, 0). Here k is in the reciprocal axes of the conventional cell."]}, "run_times": {"this_calculation": ["VASP, PBEsol-1/2 ground state and band-edge search, with the coarser runs that choose the correction (46 atoms, 15 k-points): 99 min on 16 vCPUs (Intel Xeon)."]}}